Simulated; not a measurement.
{"formula": "LiEu(SO4)2", "space_group": "P-4n2", "property": "relaxed structure and formation energy", "method": {"name": "r²SCAN", "program": "dft", "known_error": "On oxides and halides in our tests, it missed measured formation enthalpies by 0.07 eV per atom and volumes by 1% on average. Its competing phases and elements may have used any of our builds. Put on one zero, their energies agreed within 0.13 meV per atom in nine of ten, but about one magnetic run in fifty ended in another state."}, "notes": ["The hull is built from a list of measured and predicted phases of these elements, in the same method. Most of those were relaxed by a learned potential and then loosely by DFT, which in a few left the potential's cell as it was.", "A label such as O1 counts that element's sites, in the structure's order.", "Our list of phases has no other structure of this formula, so none was compared.", "r²SCAN puts Eu's filled 4f levels too high, which narrows the gap of a compound of divalent Eu or closes it, and its volume can be 5% too small. It also binds trivalent Eu too weakly, by about 0.6 eV for each Eu atom beyond its usual error, in our test against measurement.", "Beside the open 4f shell of trivalent Ce, Eu or Yb, the gap in r²SCAN usually opens at the 4f levels, and was 4 to 8 times too narrow in our tests on five oxides.", "r²SCAN can choose the wrong magnetic order, or give one to a crystal that really has none."], "caution": "Some of these results are doubtful; see the notes after them.", "structure": {"cell": {"a": 7.599, "c": 6.142}, "sites": [["Li", "2c", 0, 0.5, 0.25], ["Eu", "2d", 0, 0.5, 0.75], ["S", "4f", 0.2214, 0.2786, 0.25], ["O", "8i", 0.0949, 0.798, 0.678], ["O", "8i", 0.097, 0.3248, 0.0702]], "relaxed_in": "r²SCAN", "before_relaxation": {"source": "a measured one from the Crystallography Open Database", "space_group": "Pnn2", "cell": {"a": 7.632, "b": 7.632, "c": 5.566}, "sites": [["Li", "2a", 0, 0, 0], ["Eu", "2a", 0, 0, 0.4846], ["S", "4c", 0.2133, 0.2129, 0.9931], ["O", "4c", 0.0837, 0.1882, 0.1769], ["O", "4c", 0.1103, 0.7021, 0.5908], ["O", "4c", 0.1888, 0.0844, 0.8041], ["O", "4c", 0.2027, 0.3896, 0.8903]]}}, "values": {"formation_energy_eV_per_atom": -1.963, "energy_above_hull_meV_per_atom": 128, "cohesive_energy_eV_per_atom": 4.66, "band_gap_eV": 0.68, "gap_is_direct": false, "least_direct_gap_eV": 0.7, "density_g_per_cm3": 3.29, "volume_Å3_per_atom": 14.78, "magnetic_order": "ferromagnetic", "kind_of_order_is_decided_in_this_method": false, "net_moment_μB_per_formula_unit": 6.0, "dimensions_of_bonding": 3, "is_polar": false, "nearest_neighbours_Å": {"S–O": 1.47, "Li–O": 1.88, "Eu–O": 2.42}, "neighbours": {"Li": "4 O at 1.88 Å [LiO₄, with angles of 78, 108 and 154°]", "Eu": "8 O (4 at 2.42 and 4 at 2.49 Å)", "S": "4 O (2 at 1.47 and 2 at 1.50 Å)", "O1": "1 S at 1.47 Å and 1 Eu at 2.42 Å", "O2": "1 S at 1.50 Å, 1 Li at 1.88 Å and 1 Eu at 2.49 Å"}, "shortest_distances_of_other_pairs_Å": {"Li–Eu": 3.07}, "lowest_mixture_of_other_formulas": [{"formula": "Eu2(SO4)3", "space_group": "C2/c", "share_of_atoms": 0.708, "formation_energy_eV_per_atom": -2.111, "structure_is_by_analogy": true}, {"formula": "Li2SO4", "space_group": "P2_1/c", "share_of_atoms": 0.292, "formation_energy_eV_per_atom": -2.043, "structure_is_from": "the Materials Project"}], "energy_above_that_mixture_meV_per_atom": 128}, "measured": ["The calculation began from the structure of COD 1530779 (Kristallografiya 22, 966, 1977).", "Measured on LiEuS2O8 (Pnn2): volume 13.51 Å³/atom (diffraction)."], "notes_on_the_results": {"notes": ["DFT reaches this structure both by itself and after a learned potential has taken the relaxation's first steps. Its relaxation looked for no distortion of lower symmetry, except any that an order of spins or orbitals brings. A separate calculation of its harmonic phonons, in the same method, gave an imaginary mode. That may mean that the crystal would distort at 0 K, but in a metal or a magnet it can also be only an error of that calculation. These values are for the structure as given.", "Its volume ends 9% larger than in the measured structure from which it began, which is beyond the usual error.", "The crystal's relaxation began in space group Pnn2 with 24 atoms in the primitive cell, and ended within 0.03 Å of the higher symmetry of space group P-4n2.", "Through its 4 O, Li shares edges with 2 Eu and 2 S. Through its 8 O, Eu shares edges with 2 Li and 2 S, and corners with 4 S. Through its 4 O, S shares edges with 1 Li and 1 Eu, and corners with 2 Eu.", "The formation energy is relative to bcc Li, distorted bcc Eu (antiferromagnetic in r²SCAN), orthorhombic S₈ and O₂ molecules.", "Its Eu has a moment of about 6 μB, which marks it as trivalent, or nearly so. The real trivalent ion has no moment in its ground state, since its orbital moment, which is left out here, cancels its spin. r²SCAN also puts its one empty majority-spin 4f level at or just above the Fermi level, which closes any real gap or makes it far too narrow.", "The magnetic order is undecided, since the lowest states are too close to rank with confidence.", "The gap depends on the order: in r²SCAN and on the same k-points, another state, with opposed spins and no net moment, has a gap that is 0.06 eV wider.", "The band gap is indirect, from a point near k = (0.4, 0.2, 0.5) to A. At their nearest, the two edges' k-points lie 0.26 Å⁻¹ apart. Both edges of the gap belong to the majority spin. The least direct gap within one spin lies at A. Here k is in the reciprocal axes of the conventional cell."]}, "run_times": {"relaxation_and_ground_state": ["The learned potential PET-OMat, first guess at the structure, which DFT may not use (24 atoms): 13 s on 4 vCPUs (AMD EPYC).", "r²SCAN single point, 3 runs (24 atoms, spin-polarised): from 43 s to 46 s (both of those: 36 k-points) on 4 vCPUs (AMD EPYC), summing to 2.2 min.", "r²SCAN single point, 13 runs (spin-polarised): from 15 s (24 atoms, 54 k-points, light settings) to 37 s (48 atoms, 48 k-points, light settings) on 16 vCPUs (AMD EPYC), summing to 5.0 min.", "r²SCAN relaxation, 9 runs (spin-polarised): from 18 s (24 atoms, 36 k-points, 2 steps) to 1.8 min (48 atoms, 24 k-points, 10 steps) on 16 vCPUs (AMD EPYC), summing to 8.0 min.", "r²SCAN single point with band energies, 2 runs (24 atoms, 108 k-points, spin-polarised): 54 s (bands at 97 k-points) and 71 s (bands at 41 k-points) on 16 vCPUs (AMD EPYC).", "Together these used 4.2 vCPU-hours."]}}